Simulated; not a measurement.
{"formula": "Sr2GaSn3", "space_group": "Cm", "property": "Mössbauer parameters", "of": {"nucleus": "119Sn"}, "method": {"name": "r²SCAN", "program": "dft", "known_error": "In our tests its isomer shifts missed 27 measured ones by 0.12 mm/s on average, and its splittings were typically a quarter off, and too large for tin(II)."}, "notes": ["The parameters are for atoms at rest. Velocities are for the γ ray of 23.87 keV. The splitting has the sign of eQVzz, for the excited level's tabulated quadrupole moment Q of −132 mb (Stone, IAEA, INDC(NDS)-0833, 2021). A site's number counts its element's sites in the structure's order.", "The isomer shift is against CaSnO₃ or SnO₂, from the density at the nucleus by a straight line that is fitted to the measured shifts of 27 sites. How well it ranks similar crystals hasn't been tested.", "Spin–orbit coupling is left out, which can move the gradients at and beside Sn. In our tests it moved some heavy elements' by next to nothing, and Bi's in Bi₂Se₃ by over half.", "Where the asymmetry is near 1, the signs and Vzz's axis say little."], "values": {"sites": {"Sn1": {"isomer_shift_mm_per_s": 2.32, "quadrupole_splitting_mm_per_s": 1.43, "Vzz_1e21_V_per_m2": -15.6, "asymmetry": 0.81, "Vzz_axis": "at 64° to its shortest bond (to Ga)"}, "Sn2": {"isomer_shift_mm_per_s": 2.1, "quadrupole_splitting_mm_per_s": 1.21, "Vzz_1e21_V_per_m2": 12.7, "asymmetry": 0.98}, "Sn3": {"isomer_shift_mm_per_s": 2.13, "quadrupole_splitting_mm_per_s": -0.71, "Vzz_1e21_V_per_m2": 7.9, "asymmetry": 0.71, "Vzz_axis": "at 80° to its shortest bond (to Ga)"}}, "mean_isomer_shift_mm_per_s": 2.18}, "structure": {"cell": {"a": 12.574, "b": 4.517, "c": 8.755, "beta": 133.45}, "sites": [["Sr", "2a", 0, 0, 0], ["Sr", "2a", 0.4361, 0, 0.5337], ["Ga", "2a", 0.0616, 0, 0.4255], ["Sn", "2a", 0.2429, 0, 0.8615], ["Sn", "2a", 0.6966, 0, 0.4562], ["Sn", "2a", 0.7473, 0, 0.088]], "relaxed_in": "r²SCAN", "starting_structure": "a calculated one from the Alexandria database"}, "ground_state": {"method": "r²SCAN", "program": "dft", "energy_above_hull_meV_per_atom": 76, "magnetic_order": "none"}, "notes_on_the_results": {"notes": ["At Sn2 the asymmetry is so near 1 that the quadrupole splitting and Vzz have no sign.", "By Löwdin's projections, Sn1's valence shell holds 1.41 s and 2.62 p electrons, of which the p orbital along the axis of Vzz holds 1.05 electrons, and the two across it 0.78 each on average; Sn2's valence shell holds 1.33 s and 2.80 p electrons, of which the p orbital along the axis of Vzz holds 1.06 electrons, and the two across it 0.87 each on average; Sn3's valence shell holds 1.37 s and 2.79 p electrons, of which the p orbital along the axis of Vzz holds 0.87 electrons, and the two across it 0.96 each on average. These counts move charge from anions to cations, so they compare only between sites with like neighbours, and to about 0.03 electron. In our tests such counts followed large changes of a gradient, but not always those of about 10%. In a few test crystals an s electron was worth about +3.6 mm/s of shift, and a p electron −0.4."]}, "run_times": {"this_property": ["r²SCAN single point with electric field gradients, 2 runs (6 atoms): 20 s (1,176 k-points) and 34 s (2,430 k-points) on 16 vCPUs (AMD EPYC).", "r²SCAN single point (6 atoms, 540 k-points): 57 s on 4 vCPUs (AMD EPYC).", "Together these used 18 vCPU-minutes."]}}